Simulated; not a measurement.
{"material": "amorphous Be₂Nd₂O₅ on GaN", "family": "amorphous insulators on GaN and silicon carbide", "design": {"channel": "GaN", "host": "Be", "guest": "Nd", "share": 0.5, "nitrogen": 0}, "what": "one cell of amorphous Be₂Nd₂O₅", "formula": "Be26Nd26O65", "method": "Quenched from the melt with the learned potential PET-MAD, which also gave the vibrations, and relaxed with its cell in r²SCAN (our DFT code). The gap with vibrations is from one snapshot, so its difference from the gap at rest is noisy. A gap is at Γ. It passes over one filled level for every 20 anions, and up to as many empty ones that are spread over fewer than ten atoms. The optical permittivity is from r²SCAN in VASP.", "check_against_measurements": {"summary": "Barriers for holes were compared with 18 photoemission values from three groups, mostly of simple oxides on GaN. A change of insulator within one group's values was 0.63 eV off, against 1.03 eV for predicting no change, but among the metal oxides alone it was hardly better than predicting no change. Barriers for electrons failed the same check (1.6 eV off, no better than no change), and oxynitrides, the interface's own dipole and the other properties are unchecked.", "properties": {"barrier for holes": {"bar": "missed, with an error in a change of 0.63 eV, where 0.5 was allowed and predicting no change gives 1.03", "least_change_taken_as_resolved": "0.65 eV"}}, "failed": {"barrier for electrons": "an error in a change of 1.63 eV, against a bar of 0.50 and 1.60 for predicting no change"}}, "known_limit": "Against 12 measured cases on GaN and SiC, ten of this method's conduction edges were within about 0.8 eV, as often high as low. MgO's was about 3 eV too low, and that of an oxide of Al and Ti 1.5 eV too high. So a change in the barrier for electrons between insulators was no better than predicting none. Where our DFT code holds a lanthanide's 4f shell in the core, it uses pslibrary's PAW files with an added f projector. That projector was set by agreement with VASP, so a repeat in VASP isn't wholly independent.", "caveats": ["The learned potential treated Nd as La. DFT has Nd with its 4f shell in the core, so the edges leave out any 4f levels.", "By our own rule, a cell is partly crystallised if its cations' strongest Bragg peak is over half a perfect crystal's. Glassy ones have 0.15 to 0.4 of it, and some lie between.", "The hybrid's gaps of these glasses can miss those of real films by about 2 eV either way. Silica's is 9.9 eV against a measured 8.9 (Afanas'ev and Stesmans, 2000), and MgO's barriers on GaN are 2.3 eV for holes and 0.1 for electrons, against a measured 1.2 and 2.8 (Supardan and colleagues, 2019)."], "quench_ps": 14.4, "partly_crystallised": false, "density_g_cm3": 5.623, "optical_permittivity_zz": 3.706, "gap_ev": {"r2scan": 4.178, "hse06": 5.234, "dielectric_dependent_pbe0": 6.164, "dielectric_dependent_pbe0_with_vibrations": 5.97}, "cations": {"Be": {"anions_around": 3.654, "median_bond_angstrom": 1.627}, "Nd": {"anions_around": 7.192, "median_bond_angstrom": 2.451}}, "largest_force_left_ev_angstrom": 0.026, "structure_from_learned_potential": {"lattice_angstrom": [[11.609, 0.0, 0.0], [0.0, 11.609, 0.0], [0.0, 0.0, 11.609]], "sites_fractional": [["O", 0.3025, 0.3298, 0.1759], ["O", 0.5627, 0.0619, 0.8057], ["Nd", 0.5402, 0.2399, 0.7049], ["O", 0.6221, 0.5772, 0.1716], ["Be", 0.4322, 0.1258, 0.1176], ["Be", 0.7306, 0.8624, 0.1242], ["Be", 0.4442, 0.2979, 0.1714], ["Be", 0.3003, 0.7639, 0.8864], ["O", 0.5825, 0.8022, 0.7394], ["Nd", 0.3697, 0.0913, 0.4541], ["O", 0.1637, 0.4983, 0.5833], ["Be", 0.6282, 0.5671, 0.0328], ["Nd", 0.0263, 0.4233, 0.719], ["O", 0.7447, 0.3108, 0.3947], ["Be", 0.5147, 0.3493, 0.9534], ["Nd", 0.6752, 0.7017, 0.3219], ["Be", 0.1579, 0.6301, 0.542], ["O", 0.0609, 0.3764, 0.9931], ["O", 0.1976, 0.3102, 0.7478], ["Be", 0.3854, 0.556, 0.9955], ["O", 0.2835, 0.697, 0.5294], ["Be", 0.795, 0.926, 0.4002], ["O", 0.5138, 0.2216, 0.4844], ["Be", 0.2472, 0.4248, 0.515], ["O", 0.5812, 0.552, 0.4448], ["O", 0.9101, 0.6381, 0.9029], ["Be", 0.8663, 0.5575, 0.9965], ["Nd", 0.3523, 0.4957, 0.7487], ["O", 0.4937, 0.7679, 0.3951], ["O", 0.8382, 0.5449, 0.3466], ["O", 0.6378, 0.3107, 0.9025], ["O", 0.746, 0.4915, 0.9889], ["O", 0.0683, 0.6532, 0.4407], ["Be", 0.2612, 0.446, 0.2367], ["O", 0.3416, 0.8962, 0.9222], ["O", 0.8758, 0.8217, 0.3847], ["O", 0.1498, 0.7803, 0.8995], ["O", 0.5429, 0.3774, 0.2205], ["O", 0.5071, 0.9884, 0.3437], ["Be", 0.1398, 0.1872, 0.4173], ["Nd", 0.9076, 0.8375, 0.9621], ["Nd", 0.6345, 0.1497, 0.322], ["Nd", 0.46, 0.4005, 0.4016], ["Nd", 0.9402, 0.7667, 0.5669], ["O", 0.1069, 0.159, 0.9316], ["O", 0.333, 0.7268, 0.7512], ["O", 0.4743, 0.2454, 0.0456], ["O", 0.5515, 0.5364, 0.6962], ["Nd", 0.2143, 0.9333, 0.0745], ["O", 0.8308, 0.3771, 0.8054], ["Nd", 0.6822, 0.959, 0.6607], ["Be", 0.2452, 0.7569, 0.647], ["Nd", 0.7147, 0.6529, 0.7923], ["O", 0.7301, 0.9277, 0.0072], ["O", 0.6809, 0.8895, 0.4632], ["O", 0.8972, 0.194, 0.9418], ["O", 0.9658, 0.2254, 0.7225], ["O", 0.931, 0.9903, 0.6151], ["Nd", 0.0297, 0.4295, 0.3794], ["Be", 0.5404, 0.8963, 0.4363], ["O", 0.4307, 0.1859, 0.2549], ["Nd", 0.8766, 0.1833, 0.5345], ["O", 0.3576, 0.6847, 0.9853], ["Be", 0.0229, 0.4247, 0.1215], ["O", 0.2789, 0.4908, 0.943], ["O", 0.0026, 0.003, 0.0667], ["O", 0.7983, 0.6388, 0.6049], ["O", 0.9564, 0.3386, 0.2019], ["Nd", 0.9729, 0.6946, 0.2603], ["O", 0.3491, 0.1436, 0.6779], ["O", 0.384, 0.8632, 0.1833], ["O", 0.619, 0.8506, 0.1945], ["Be", 0.5035, 0.9352, 0.2184], ["Be", 0.2901, 0.1922, 0.2214], ["O", 0.9406, 0.5418, 0.1045], ["O", 0.7116, 0.1585, 0.6392], ["Be", 0.5054, 0.5008, 0.1661], ["O", 0.2507, 0.4285, 0.3836], ["O", 0.4777, 0.9305, 0.5588], ["O", 0.187, 0.1993, 0.5411], ["O", 0.8179, 0.0521, 0.3646], ["Nd", 0.5162, 0.8284, 0.0091], ["Be", 0.1371, 0.8019, 0.7694], ["Be", 0.2737, 0.2604, 0.6398], ["Nd", 0.761, 0.4108, 0.205], ["Be", 0.8778, 0.2524, 0.818], ["Be", 0.7395, 0.3919, 0.8989], ["Be", 0.0175, 0.2579, 0.9599], ["O", 0.3798, 0.5406, 0.2239], ["O", 0.8374, 0.8442, 0.7569], ["O", 0.1126, 0.7049, 0.674], ["Nd", 0.664, 0.1238, 0.9922], ["Be", 0.9171, 0.9497, 0.7381], ["O", 0.4276, 0.3414, 0.8444], ["O", 0.1483, 0.7557, 0.1667], ["Nd", 0.3185, 0.7161, 0.3002], ["O", 0.9837, 0.9928, 0.841], ["O", 0.2953, 0.1148, 0.1017], ["O", 0.3481, 0.3681, 0.584], ["Nd", 0.7423, 0.4661, 0.5298], ["O", 0.5008, 0.4872, 0.0175], ["Be", 0.9952, 0.0763, 0.9494], ["Nd", 0.1223, 0.1016, 0.7246], ["O", 0.6313, 0.6816, 0.9646], ["O", 0.1351, 0.4916, 0.1938], ["Nd", 0.9374, 0.1386, 0.2162], ["Nd", 0.4912, 0.6998, 0.5854], ["O", 0.524, 0.03, 0.1117], ["O", 0.9319, 0.3949, 0.5532], ["Nd", 0.1333, 0.6073, 0.0156], ["Nd", 0.4001, 0.9529, 0.7429], ["Nd", 0.2669, 0.2851, 0.9674], ["O", 0.7509, 0.196, 0.1626], ["O", 0.1987, 0.8977, 0.693], ["O", 0.0162, 0.2197, 0.3904], ["O", 0.8335, 0.7836, 0.1477], ["O", 0.2154, 0.1389, 0.3212]]}, "structure_after_r2scan": {"lattice_angstrom": [[11.362, -0.012, -0.029], [-0.012, 11.426, -0.245], [-0.029, -0.245, 11.435]], "sites_fractional": [["O", 0.3026, 0.3255, 0.1799], ["O", 0.5811, 0.0745, 0.79], ["Nd", 0.5352, 0.2516, 0.7037], ["O", 0.626, 0.5792, 0.1773], ["Be", 0.4369, 0.1184, 0.1092], ["Be", 0.7396, 0.8553, 0.1303], ["Be", 0.4475, 0.294, 0.1684], ["Be", 0.3056, 0.7649, 0.8836], ["O", 0.5812, 0.8048, 0.7431], ["Nd", 0.3754, 0.091, 0.4644], ["O", 0.1765, 0.5218, 0.6193], ["Be", 0.6353, 0.5659, 0.0368], ["Nd", 0.0246, 0.4367, 0.7434], ["O", 0.763, 0.3029, 0.39], ["Be", 0.5148, 0.3426, 0.953], ["Nd", 0.6794, 0.6939, 0.3406], ["Be", 0.1525, 0.6434, 0.5537], ["O", 0.0399, 0.3693, 0.9698], ["O", 0.1887, 0.3103, 0.7501], ["Be", 0.3852, 0.5501, 0.0049], ["O", 0.273, 0.72, 0.5263], ["Be", 0.7957, 0.9269, 0.3933], ["O", 0.5216, 0.2285, 0.4866], ["Be", 0.2421, 0.4392, 0.5336], ["O", 0.5691, 0.5382, 0.4489], ["O", 0.9289, 0.6219, 0.8941], ["Be", 0.8727, 0.552, 0.9924], ["Nd", 0.3488, 0.5009, 0.7619], ["O", 0.4984, 0.7653, 0.4039], ["O", 0.8405, 0.5403, 0.3471], ["O", 0.6417, 0.3062, 0.8929], ["O", 0.7523, 0.4842, 0.9947], ["O", 0.0571, 0.6399, 0.4513], ["Be", 0.2593, 0.4492, 0.2255], ["O", 0.3587, 0.8948, 0.9272], ["O", 0.8786, 0.8211, 0.3818], ["O", 0.1588, 0.785, 0.9075], ["O", 0.5466, 0.3757, 0.2239], ["O", 0.5125, 0.9896, 0.3514], ["Be", 0.1431, 0.1779, 0.4101], ["Nd", 0.909, 0.8271, 0.9624], ["Nd", 0.6324, 0.1539, 0.314], ["Nd", 0.4424, 0.3945, 0.3985], ["Nd", 0.9257, 0.759, 0.5619], ["O", 0.1081, 0.148, 0.9129], ["O", 0.3325, 0.7301, 0.7461], ["O", 0.4786, 0.238, 0.0411], ["O", 0.5432, 0.5352, 0.7045], ["Nd", 0.2245, 0.9209, 0.0796], ["O", 0.7955, 0.4293, 0.7702], ["Nd", 0.6844, 0.951, 0.6645], ["Be", 0.2354, 0.7803, 0.6544], ["Nd", 0.7115, 0.6454, 0.7833], ["O", 0.7355, 0.9221, 0.0125], ["O", 0.6873, 0.8925, 0.4685], ["O", 0.9, 0.1467, 0.9725], ["O", 0.9428, 0.2492, 0.7704], ["O", 0.914, 0.0029, 0.6265], ["Nd", 0.0237, 0.4247, 0.3756], ["Be", 0.5443, 0.8964, 0.4428], ["O", 0.435, 0.1848, 0.2534], ["Nd", 0.8829, 0.1818, 0.5095], ["O", 0.3656, 0.6778, 0.9758], ["Be", 0.0194, 0.4202, 0.1082], ["O", 0.2722, 0.4843, 0.9548], ["O", 0.0245, 0.9824, 0.0674], ["O", 0.7656, 0.6485, 0.5826], ["O", 0.9546, 0.3373, 0.1916], ["Nd", 0.978, 0.688, 0.2623], ["O", 0.3489, 0.1457, 0.6771], ["O", 0.3926, 0.8545, 0.1893], ["O", 0.6302, 0.8448, 0.2057], ["Be", 0.5122, 0.9299, 0.2252], ["Be", 0.2945, 0.1823, 0.2203], ["O", 0.9455, 0.5465, 0.1033], ["O", 0.7362, 0.2425, 0.6418], ["Be", 0.5098, 0.499, 0.1711], ["O", 0.2379, 0.4396, 0.3993], ["O", 0.4812, 0.9341, 0.5667], ["O", 0.179, 0.191, 0.5406], ["O", 0.8155, 0.0519, 0.3528], ["Nd", 0.5233, 0.82, 0.0179], ["Be", 0.1193, 0.8447, 0.7869], ["Be", 0.2684, 0.2615, 0.6431], ["Nd", 0.761, 0.4101, 0.2022], ["Be", 0.8197, 0.296, 0.7341], ["Be", 0.7301, 0.4035, 0.8869], ["Be", 0.987, 0.2425, 0.9145], ["O", 0.3772, 0.5393, 0.2228], ["O", 0.8322, 0.8376, 0.7573], ["O", 0.0974, 0.7406, 0.6747], ["Nd", 0.6749, 0.1193, 0.9851], ["Be", 0.9192, 0.9382, 0.7398], ["O", 0.4209, 0.3365, 0.8481], ["O", 0.1542, 0.7491, 0.1775], ["Nd", 0.3202, 0.7155, 0.3101], ["O", 0.0164, 0.9512, 0.8308], ["O", 0.2968, 0.1097, 0.0941], ["O", 0.3445, 0.3689, 0.5907], ["Nd", 0.7376, 0.4503, 0.535], ["O", 0.5046, 0.4821, 0.0212], ["Be", 0.0119, 0.059, 0.9558], ["Nd", 0.1099, 0.1053, 0.7155], ["O", 0.6471, 0.6766, 0.9657], ["O", 0.1337, 0.4877, 0.1871], ["Nd", 0.9308, 0.1371, 0.1909], ["Nd", 0.482, 0.6991, 0.5916], ["O", 0.5334, 0.0236, 0.1121], ["O", 0.9408, 0.3882, 0.5617], ["Nd", 0.1318, 0.6112, 0.0167], ["Nd", 0.4054, 0.9634, 0.7521], ["Nd", 0.2564, 0.28, 0.9662], ["O", 0.7422, 0.2028, 0.1564], ["O", 0.2094, 0.9204, 0.7035], ["O", 0.0218, 0.2143, 0.3717], ["O", 0.8472, 0.7776, 0.1443], ["O", 0.2277, 0.1227, 0.3222]]}, "run_times": ["r²SCAN and HSE06 on the channel's crystal in our DFT code (4 atoms): 11 s on 16 vCPUs (Intel Xeon).", "melt, quench and vibrations of the glass with PET-MAD, 6 runs (117 atoms): 1,978 to 2,668 s each on 4 vCPUs (AMD EPYC).", "r²SCAN relaxation of the glass in our DFT code, 6 runs (117 atoms): 189 to 383 s each on 16 vCPUs (AMD EPYC, Intel Xeon).", "levels of the glass in our DFT code, once with HSE06 and twice with dielectric-dependent PBE0, 6 runs (117 atoms): 188 to 441 s each on 16 vCPUs (AMD EPYC, Intel Xeon).", "melt and quench of the insulator on the channel with PET-MAD, 10 runs (294 atoms): 1,024 to 3,046 s each on 16 vCPUs (AMD EPYC).", "r²SCAN relaxation of the stack in our DFT code, 10 runs (384 atoms): 385 to 905 s each on 16 vCPUs (AMD EPYC, Intel Xeon)."]}